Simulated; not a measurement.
{"formula": "Ag2SnSe3", "space_group": "Cmc2_1", "property": "spontaneous polarisation and its reversal", "method": {"name": "r²SCAN+rVV10, with a search for a non-polar structure from which the Berry phase could be followed, at 0 K", "program": "The DFT code, with our own scripts for that search"}, "notes": ["The reference was relaxed with its symmetry held, and is given with its own axes, origin and order of sites.", "The values leave out spin–orbit coupling.", "The remaining notes are on the crystal's structure and ground state.", "The ground state's two gaps alone don't show whether spin–orbit coupling has inverted the bands.", "r²SCAN+rVV10 puts Cu's and Ag's filled d levels too high, so such a compound's gap is typically 0.6 to 1.1 eV too narrow, and can close."], "caution": "Some of these results are doubtful; see the notes after them.", "structure": {"cell": {"a": 12.679, "b": 7.399, "c": 6.999}, "sites": [["Ag", "8b", 0.1616, 0.1541, 0], ["Sn", "4a", 0, 0.3306, 0.4714], ["Se", "4a", 0, 0.3363, 0.8489], ["Se", "8b", 0.1675, 0.1778, 0.3722]], "relaxed_in": "r²SCAN+rVV10", "starting_structure": "a calculated one from the Open Quantum Materials Database"}, "values": {"spontaneous_polarisation_μC_per_cm2": null, "switching_barrier_upper_bound_meV_per_atom": null, "polar_well_depth_upper_bound_meV_per_atom": null, "ideal_switching_field_upper_bound_MV_per_cm": null, "reference_energy_above_the_crystal_meV_per_atom": 90.3, "reference_structure": {"space_group": "Cmcm", "cell": {"a": 13.473, "b": 8.06, "c": 5.833}, "sites": [["Ag", "8g", 0.1691, 0.1594, 0.25], ["Sn", "4c", 0, 0.6759, 0.25], ["Se", "4c", 0, 0.3544, 0.25], ["Se", "8g", 0.1622, 0.8303, 0.25]]}}, "ground_state": {"method": "r²SCAN+rVV10", "program": "dft", "energy_above_hull_meV_per_atom": 33, "magnetic_order": "none"}, "notes_on_the_results": {"notes": ["No polarisation or barrier is given. The reference is a non-polar structure halfway to the reversed crystal, but it has no gap, or one under 0.15 eV, in r²SCAN+rVV10 (whose gaps are usually too narrow). Routes that move the atoms far, as a large turn of a group does, or that shear the cell much, as sliding layers do, aren't tried.", "With no path to it, a reference this high says little of how firmly the crystal is polar, and no depth is given for the polar well.", "The remaining notes are on the crystal's structure and ground state.", "Another structure of this formula, one built by analogy in space group Cc, lies 14 meV per atom below the crystal."], "on_the_method": {"known_error": "In our tests on eight crystals a second program repeated the reference's energy within about 4 meV per atom, but those references all had sound paths to their crystals, and lay less than 200 meV per atom above them."}}, "run_times": {"this_property": ["r²SCAN+rVV10 relaxation, 3 runs (12 atoms): from 2.5 min (120 k-points, 15 steps) to 5.0 min (72 k-points, 14 steps) on 16 vCPUs, summing to 11 min.", "r²SCAN+rVV10 single point (12 atoms, 300 k-points): 28 s on 16 vCPUs (AMD EPYC).", "Together these used 3.0 vCPU-hours."]}}